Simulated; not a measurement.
{"formula": "CaBiInCl6", "space_group": "P-31c", "property": "spin–orbit splittings at the band edges", "method": {"name": "r²SCAN with spin–orbit coupling", "program": "dft", "known_error": "In our tests on 11 semiconductors with no atom heavier than tellurium, r²SCAN's split-off energies were typically 5% under the measured ones (in Carrier and Wei, arXiv:cond-mat/0403409), while its gaps are usually too narrow, and its spin splittings have had only one test against measurement (Sakano et al., arXiv:1205.3005)."}, "notes": ["The bands, and so the gap, were made self-consistent with spin–orbit coupling, with no atom moved.", "The crystal has an inversion, which with time reversal keeps every level twofold, so no band's spins are split.", "The remaining notes are on the crystal's structure and ground state.", "Without spin–orbit coupling, the gap in r²SCAN+rVV10 of a compound of Pb, Bi or Po can be far wider than the real one, as it is in PbTe and Bi₂Te₃.", "With spin–orbit coupling a gap in r²SCAN+rVV10 is usually too narrow, so it needn't be nearer the real one than the gap without."], "structure": {"cell": {"a": 7.107, "c": 12.985}, "sites": [["Ca", "2c", "1/3", "2/3", 0.25], ["Bi", "2d", "2/3", "1/3", 0.25], ["In", "2b", 0, 0, 0], ["Cl", "12i", 0.0013, 0.3703, 0.6314]], "relaxed_in": "r²SCAN+rVV10", "starting_structure": "a calculated one from the Alexandria database"}, "values": {"r²SCAN_gap_without_the_coupling_eV": 3.24, "r²SCAN_gap_with_the_coupling_eV": 2.12, "valence_top_at": "Γ", "conduction_bottom_at": "Γ", "valence_spin_splitting_meV": 0, "valence_spin_splitting_coefficient_α_eV_Å": 0, "conduction_spin_splitting_meV": 0, "conduction_spin_splitting_coefficient_α_eV_Å": 0}, "ground_state": {"method": "r²SCAN+rVV10", "program": "dft", "energy_above_hull_meV_per_atom": 84, "magnetic_order": "none"}, "notes_on_the_results": {"notes": ["Without the coupling, neither edge is a threefold level that lies clear of the other bands, so no split-off energy is given."]}, "run_times": {"this_property": ["r²SCAN single point, 2 runs (18 atoms): 14 s (32 k-points) and 20 s (75 k-points) on 4 vCPUs (Intel Xeon).", "r²SCAN single point with band energies, 3 runs (18 atoms, 32 k-points): from 6 s to 13 s (both of those: bands at 24 k-points) on 16 vCPUs, summing to 28 s.", "r²SCAN+SOC single point with band energies (18 atoms, 32 k-points, with a search for the band edges over many further k-points): 23 s on 16 vCPUs (AMD EPYC).", "Together these used 16 vCPU-minutes."]}}